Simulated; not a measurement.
{"material": "a (100) superlattice of rutile TiO₂ and HfO₂, with 5 and 1 planes of cations in turn, stress-free", "wanted": "its permittivity, soft modes and gap, as a capacitor's dielectric", "series": ["a (100) superlattice of rutile TiO₂ and another oxide, with 5 and 1 planes of cations in turn, stress-free: that oxide changes", "a (hkl) superlattice of rutile TiO₂ and HfO₂, with 5 and 1 planes of cations in turn, stress-free: the layers' plane changes", "a (100) superlattice of rutile TiO₂ and HfO₂, stress-free: the number of planes of each changes"], "method": "Plane-wave PAW DFT in VASP 6.6.1 (a patched build, r10), at 0 K and without spin, in a neutral periodic cell, Ti₁₀Hf₂O₂₄. It has a cutoff of 600 eV, mostly the GW potentials, a correction for Pulay stress, and 18 k-points, moved a quarter of a step off Γ. The learned potential PET-MAD searched for distortions from 34 shaken starts, and PBEsol relaxed its lowest 2 minima and went on from the lowest. Each functional relaxed the atoms and the lattice itself, and went on downhill wherever a vibration at Γ was unstable, alone or with a strain, whose stiffness was taken from the learned potential. So only distortions with this cell's period were tried. Force constants are by central differences: along all 105 directions in PBEsol, and along the soft and polar ones (26 in r²SCAN+rVV10 and 20 in the LDA) in the others, with PBEsol's between the rest. Optical permittivities and Born charges are by perturbation theory, which VASP doesn't have for meta-GGAs. So each permittivity that is labelled r²SCAN+rVV10 has that functional's structure and forces, but PBEsol's optical part and Born charges on that structure. For fields of 1 MV/cm, the atoms are relaxed at fixed strain under the field's forces on their zero-field Born charges, with the symmetry that the field leaves. Gaps are on a finer mesh through Γ. A hybrid's is for the r²SCAN+rVV10 structure, as PBEsol's gap there plus the hybrid's change from it on a coarse mesh. The dielectric-dependent hybrid is PBE0 with its share of exact exchange set to 1 over PBEsol's mean optical permittivity there.", "definitions": "Permittivities are relative and at fixed strain, for one domain with classical ions at 0 K, and have no part from moving walls, hopping defects or carriers. a, b and c are the conventional axes of the ideal rutile structure, as this cell deforms them. Where it shears them, values along a, b and c are along the three perpendicular directions that lie nearest to them. A mean is a third of the trace. A numerical range is for every force constant being 0.1 eV/Å² stiffer or softer, and a permittivity is given as over a value where a direction that carries a dipole is too flat to resolve. The permittivity between two fields is the change in electric displacement over the change in field, each applied to the relaxed cell. An axis's soft mode is the lowest transverse vibration that gives at least a tenth of the ions' permittivity along it, or else the one that gives most. Where several give about a tenth, a slight change in the forces can change which that is. A negative frequency is an imaginary one. A polar distortion is one that allows a polarisation which the ions on their ideal sites wouldn't, and may be only a dopant's off-centring. Shifts are from the nearest ideal sites, less the anions' mean shift. Their polarisation has no part from the electrons, and includes that of the atoms that move around a dopant or vacancy, which isn't ferroelectricity. Space groups hold within 0.012 Å, and coordinations are Hoppe's effective ones. A cell's framework is the bonds of the cations on Ti's sites, up to 1.3 times each one's mean length. The cell counts as its phase while it keeps most of the ideal framework's bonds, gains few others, and keeps roughly its shape, so it may be tilted, distorted, or rebuilt around a dopant.", "known_errors": ["Against measurements, where the first method is judged by marks that were set beforehand. In these checks alone, a cell with any polar distortion counts as having a 1/ε of 0, since none of the measured crystals is ferroelectric.", "1/ε of rutile, anatase, SnO₂ and GeO₂ at room temperature, in r²SCAN+rVV10, PBEsol and the LDA: 7 values are off by a mean 27%, 31% and 21%, or with signs −23%, −31% and −19% (mark 20%). That misses.", "1/ε of rutile, titanates and BaZrO₃ under 50 K, in r²SCAN+rVV10, PBEsol and the LDA: 6 values are off by a mean 32%, 49% and 31%, or with signs −27%, −49% and −2.7% (mark 20%). That misses.", "1/ε between undoped oxides or their axes, in r²SCAN+rVV10, PBEsol and the LDA: 20 changes are off by 23%, 24% and 26% of their mean size (mark 50%); the sign is right in 20, 20 and 20 of 20 (mark 80%). That passes. Scored again afterwards, with each polar cell's own permittivity: 20 changes are off by 24%, 26% and 26% of their mean size; the sign is right in 20, 19 and 20 of 20.", "SrTiO₃'s permittivity between ±1 MV/cm at room temperature, from a fit that is probably extrapolated, and which of two directions in rutile a field lowers more, in r²SCAN+rVV10, PBEsol and the LDA: 1 value is off by 39%, 54% and 17%, or with signs 39%, 54% and 17% (mark 30%); the sign is right in 1, 1 and 1 of 1 (mark 100%). That misses.", "Undoped oxides' soft modes at room temperature, in r²SCAN+rVV10, PBEsol and the LDA: 11 values are off by a mean 17%, 27% and 15%, or with signs −14%, −27% and −9% (mark 15%). That misses.", "Undoped oxides' lattice constants at room temperature, in r²SCAN+rVV10, PBEsol and the LDA: 12 values are off by a mean 0.2%, 0.3% and 1.2%, or with signs −0.2%, −0.3% and −1.2% (mark 0.5%). That passes.", "Undoped oxides' optical permittivity, which for the first method is PBEsol's on its structure, in r²SCAN+rVV10, PBEsol and the LDA: 7 values are off by a mean 15%, 16% and 15%, or with signs 15%, 16% and 15% (mark 10%). That misses.", "Undoped oxides' gaps, mostly optical ones, in HSE06, the dielectric-dependent hybrid, r²SCAN+rVV10, PBEsol and the LDA: 18 values are off by a mean 8%, 6%, 29%, 42% and 40%, or with signs −2.6%, 3.0%, −29%, −42% and −40% (mark 10%); 11 changes are off by 38%, 20%, 38%, 48% and 43% of their mean size (mark 50%); the sign is right in 10, 11, 10, 9 and 10 of 11 (mark 80%). That passes.", "No superlattice has a check against measurements.", "Undoped rutile TiO₂ is much too soft here. Its permittivity in r²SCAN+rVV10 is about 270 along a and 440 along c, against a measured 90 and 167 at room temperature, and 115 and 251 at 4 K (Samara and Peercy). So it probably turns polar too readily with strain or dopants. In PBEsol even the stress-free crystal distorts, by its vibration at (½, ½, ¼), which the real one doesn't.", "A ferroelectric cell's permittivity is that of one frozen domain. So a dopant or strain that makes it more polar can lower it here, and yet raise it at room temperature, by bringing the Curie point nearer. No such permittivity has a check against measurements.", "A finer k-mesh moved a soft mode's force constant by up to 0.1 eV/Å² in rutile, anatase and SrTiO₃, which is about 3% of a permittivity of 100, and 30% of one of 1,000. Equivalent axes can differ by as much. Four cases were repeated whole on finer meshes, which moved their gaps by under 1%.", "In the first 63 repeats in Quantum ESPRESSO, with other potentials, PBEsol's 1/ε differed by a median 3%. Soft crystals differed more: KTaO₃'s permittivity was about 330 here and 2,500 there, and BaO's 109 and 75.", "The learned potential slightly favours polar forms. Of the first 135 cells that were searched again from another seed, two ended lower, by 1 and 4 meV per formula unit. "], "doubts": ["Some of these results are doubtful; see the notes after them."], "static_permittivity_normal_to_the_layers": {"r²SCAN+rVV10": 104, "PBEsol": 90.5}, "principal_static_permittivities": {"r²SCAN+rVV10": [101, 143, 465], "PBEsol": [88.8, 111, 129]}, "optical_permittivity_along_a_b_c": {"PBEsol on the r²SCAN+rVV10 structure": [6.85, 6.93, 8.0], "PBEsol": [6.69, 6.76, 7.63]}, "normal to the layers": {"static_permittivity's_numerical_range": {"r²SCAN+rVV10": [101, 107], "PBEsol": [88.0, 93.1]}, "permittivity_between_fields_of_±1_MV_per_cm": {"r²SCAN+rVV10": 105, "PBEsol": 91.7}, "polarisation_gained_in_each_field_uC_per_cm2": {"r²SCAN+rVV10": [9.19, 9.19], "PBEsol": [8.03, 8.03]}, "energy_stored_in_each_field_J_per_cm3": {"r²SCAN+rVV10": [4.6, 4.6], "PBEsol": [4.04, 4.04]}}, "its_share_of_the_ions'_permittivity": {"r²SCAN+rVV10": [0.35, 0.21, 0.27], "PBEsol": [0.19, 0.56, 0.24]}, "the_cell's_lowest_and_highest_optical_vibration_per_cm": {"PBEsol": [54, 816]}, "gap_eV": {"r²SCAN+rVV10": 2.36, "PBEsol": 2.06, "HSE06": 3.55, "dielectric-dependent hybrid": 3.24}, "dielectric-dependent_hybrid's_share_of_exact_exchange": 0.138, "space_group": {"r²SCAN+rVV10": "P2, with a polar distortion", "PBEsol": "P2, with a polar distortion", "LDA": "P2/m"}, "a_b_c_A": {"r²SCAN+rVV10": [4.623, 4.616, 3.006], "PBEsol": [4.632, 4.627, 3.003]}, "angles_deg": {"r²SCAN+rVV10": [90.0, 90.0, 90.1], "PBEsol": [90.0, 90.0, 90.1]}, "volume_per_formula_unit_A3": {"r²SCAN+rVV10": 32.07, "PBEsol": 32.18}, "polarisation_of_the_ions'_shifts_by_formal_charges_uC_per_cm2": {"r²SCAN+rVV10": 9.7, "PBEsol": 18.9}, "what_explains_them_in_r²SCAN+rVV10": {"by_element": {"Ti": {"shortest_bond_A": 1.91, "coordination": 5.9, "largest_shift_A": 0.12}, "Hf": {"shortest_bond_A": 2.039, "coordination": 6.0, "largest_shift_A": 0.0}, "O": {"largest_shift_A": 0.12}}, "framework's_bonds": {"ideal": 72, "lost": 0, "new": 0}, "valence_edge": {"elements'_shares": {"O": 0.98}}, "conduction_edge": {"elements'_shares": {"Ti": 0.94}}}, "r²SCAN+rVV10_structure": {"cell_A": [[-0.004, 4.616, 0.0], [0.0, 0.0, 6.012], [13.869, -0.012, 0.0]], "fractional_positions": {"Ti": "0.0005 0.9923 0.0075; 0.4997 0.2438 0.1703; 0.0005 0.4923 0.0075; 0.4997 0.7438 0.1703; 0.0000 0.9930 0.3333; 0.5003 0.2438 0.4963; 0.0000 0.4930 0.3333; 0.5003 0.7438 0.4963; 0.9995 0.9923 0.6592; 0.9995 0.4923 0.6592", "Hf": "0.5000 0.2523 0.8333; 0.5000 0.7523 0.8333", "O": "0.3050 0.0027 0.1060; 0.6916 0.0027 0.2350; 0.8019 0.2529 0.0712; 0.1917 0.2528 0.2686; 0.3050 0.5027 0.1060; 0.6916 0.5027 0.2350; 0.8019 0.7529 0.0712; 0.1917 0.7528 0.2686; 0.3084 0.0027 0.4317; 0.6950 0.0027 0.5607; 0.8083 0.2528 0.3980; 0.1981 0.2529 0.5955; 0.3084 0.5027 0.4317; 0.6950 0.5027 0.5607; 0.8083 0.7528 0.3980; 0.1981 0.7529 0.5955; 0.2874 0.0026 0.7633; 0.7126 0.0026 0.9034; 0.8084 0.2525 0.7232; 0.1916 0.2525 0.9435; 0.2874 0.5026 0.7633; 0.7126 0.5026 0.9034; 0.8084 0.7525 0.7232; 0.1916 0.7525 0.9435"}}, "notes_on_the_results": {"doubts": ["The cell has a polar distortion in r²SCAN+rVV10 and PBEsol but not in the LDA, so their static permittivities lie on opposite sides of a polar instability.", "In r²SCAN+rVV10 and PBEsol the cell is polar, so its permittivity may be a frozen ferroelectric's, and far from that at room temperature."]}, "run_times": ["a search with the learned potential PET-MAD (36 atoms): 240 s on 16 vCPUs (AMD EPYC).", "PBEsol relaxation in VASP, 3 runs (36 atoms): 796 to 1,170 s each on 32 vCPUs (AMD EPYC).", "PBEsol forces on displaced atoms in VASP, 7 runs (36 atoms): 1,140 to 2,216 s each on 32 vCPUs (AMD EPYC, Intel Xeon).", "r²SCAN+rVV10 relaxation in VASP, 2 runs (36 atoms): 1,046 to 1,769 s each on 32 vCPUs (AMD EPYC, Intel Xeon).", "PBEsol permittivity and Born charges by perturbation theory in VASP, 2 runs (36 atoms): 2,504 to 2,558 s each on 32 vCPUs (AMD EPYC, Intel Xeon).", "r²SCAN+rVV10 forces on displaced atoms in VASP, 9 runs (36 atoms): 910 to 1,371 s each on 32 vCPUs (AMD EPYC, Intel Xeon).", "r²SCAN+rVV10 relaxation under constant forces in VASP (36 atoms): 1,921 s on 32 vCPUs (Intel Xeon).", "r²SCAN+rVV10 levels on a fine mesh in VASP (36 atoms): 706 s on 32 vCPUs (AMD EPYC).", "PBEsol relaxation under constant forces in VASP (36 atoms): 791 s on 32 vCPUs (AMD EPYC).", "PBEsol levels on a fine mesh in VASP, 2 runs (36 atoms): 217 to 438 s each on 32 vCPUs (AMD EPYC, Intel Xeon).", "LDA relaxation in VASP (36 atoms): 1,361 s on 32 vCPUs (Intel Xeon).", "LDA forces on displaced atoms in VASP, 3 runs (36 atoms): 640 to 1,970 s each on 32 vCPUs (AMD EPYC, Intel Xeon).", "LDA permittivity and Born charges by perturbation theory in VASP (36 atoms): 2,270 s on 32 vCPUs (AMD EPYC).", "LDA relaxation under constant forces in VASP (36 atoms): 848 s on 32 vCPUs (AMD EPYC).", "LDA levels on a fine mesh in VASP (36 atoms): 420 s on 32 vCPUs (AMD EPYC).", "HSE06 single point in VASP (36 atoms): 1,726 s on 32 vCPUs (Intel Xeon).", "dielectric-dependent hybrid single point in VASP (36 atoms): 1,786 s on 32 vCPUs (AMD EPYC)."]}